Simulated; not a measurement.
{"material": "amorphous La₀.₉Nb₀.₁O₁.₆ on GaN", "family": "amorphous insulators on GaN and silicon carbide", "design": {"channel": "GaN", "host": "La", "guest": "Nb", "share": 0.1, "nitrogen": 0}, "what": "one periodic stack of amorphous La₀.₉Nb₀.₁O₁.₆ and GaN(0001), with two interfaces", "formula": "Ga120La34Nb4H18N120O70", "method": "Quenched from the melt with the learned potential PET-MAD, and partly relaxed in r²SCAN with the channel's inner planes held. The barriers use this stack's line-up, HSE06 edges for the channel, and dielectric-dependent PBE0 edges for the vibrating glass. The channel is two mirrored halves, whose backs are capped with hydrogen and face each other across a gap.", "check_against_measurements": {"summary": "Barriers for holes were compared with 18 photoemission values from three groups, mostly of simple oxides on GaN. A change of insulator within one group's values was 0.63 eV off, against 1.03 eV for predicting no change, but among the metal oxides alone it was hardly better than predicting no change. Barriers for electrons failed the same check (1.6 eV off, no better than no change), and oxynitrides, the interface's own dipole and the other properties are unchecked.", "properties": {"barrier for holes": {"bar": "missed, with an error in a change of 0.63 eV, where 0.5 was allowed and predicting no change gives 1.03", "least_change_taken_as_resolved": "0.65 eV"}}, "failed": {"barrier for electrons": "an error in a change of 1.63 eV, against a bar of 0.50 and 1.60 for predicting no change"}}, "known_limit": "Against 12 measured cases on GaN and SiC, ten of this method's conduction edges were within about 0.8 eV, as often high as low. MgO's was about 3 eV too low, and that of an oxide of Al and Ti 1.5 eV too high. So a change in the barrier for electrons between insulators was no better than predicting none.", "caveats": ["By our own rule, a cell is partly crystallised if its cations' strongest Bragg peak is over half a perfect crystal's. Glassy ones have 0.15 to 0.4 of it, and some lie between.", "The hybrid's gaps of these glasses can miss those of real films by about 2 eV either way. Silica's is 9.9 eV against a measured 8.9 (Afanas'ev and Stesmans, 2000), and MgO's barriers on GaN are 2.3 eV for holes and 0.1 for electrons, against a measured 1.2 and 2.8 (Supardan and colleagues, 2019)."], "against_photoemission": "This very pair wasn't compared. In the check's La₂O₃ on GaN, the barrier for holes is 0.97 eV below one group's measured value. This design may miss by another amount.", "quench_ps": 13.8, "partly_crystallised": false, "strongest_bragg_peak_of_the_cations": 0.447, "barriers_ev": {"electrons": 1.559, "holes": 0.383}, "r2scan_gap_at_one_k_point_ev": 2.324, "largest_force_left_ev_angstrom": 0.309, "structure_from_learned_potential": {"lattice_angstrom": [[9.567, 5.524, 0.0], [-9.567, 5.524, 0.0], [0.0, 0.0, 48.283]], "sites_fractional": [["Ga", 0.0033, 0.4995, 0.5784], ["Ga", 0.1686, 0.8314, 0.5823], ["Ga", 0.9932, 0.9973, 0.583], ["Ga", 0.1754, 0.3304, 0.5832], ["Ga", 0.3345, 0.6624, 0.5804], ["Ga", 0.332, 0.1593, 0.5824], ["Ga", 0.5016, 0.4934, 0.5711], ["Ga", 0.6623, 0.827, 0.5841], ["Ga", 0.5057, 0.0038, 0.5837], ["Ga", 0.6662, 0.348, 0.5823], ["Ga", 0.8347, 0.6662, 0.5721], ["Ga", 0.8362, 0.1694, 0.5836], ["N", 0.1701, 0.6677, 0.5673], ["N", 0.3355, 0.9956, 0.5685], ["N", 0.1643, 0.1599, 0.5692], ["N", 0.3353, 0.4968, 0.5665], ["N", 0.5019, 0.8337, 0.5689], ["N", 0.4941, 0.3238, 0.5658], ["N", 0.6668, 0.6658, 0.5665], ["N", 0.8272, 0.9963, 0.5692], ["N", 0.6707, 0.1769, 0.5704], ["N", 0.8346, 0.4999, 0.5659], ["N", 0.0021, 0.8349, 0.5681], ["N", 0.007, 0.3312, 0.5686], ["Ga", 0.1675, 0.6678, 0.5271], ["Ga", 0.3344, 0.9994, 0.528], ["Ga", 0.1667, 0.1661, 0.5283], ["Ga", 0.3303, 0.4993, 0.526], ["Ga", 0.5006, 0.8344, 0.5282], ["Ga", 0.499, 0.3287, 0.5257], ["Ga", 0.6668, 0.6694, 0.5251], ["Ga", 0.8326, 0.9999, 0.5284], ["Ga", 0.6673, 0.1674, 0.5288], ["Ga", 0.833, 0.4974, 0.5256], ["Ga", 0.0037, 0.8369, 0.5267], ["Ga", 0.0007, 0.3315, 0.5279], ["N", 0.0, 0.5, 0.5141], ["N", 0.1667, 0.8333, 0.5141], ["N", 0.0, 0.0, 0.5141], ["N", 0.1667, 0.3333, 0.5141], ["N", 0.3333, 0.6667, 0.5141], ["N", 0.3333, 0.1667, 0.5141], ["N", 0.5, 0.5, 0.5141], ["N", 0.6667, 0.8333, 0.5141], ["N", 0.5, 0.0, 0.5141], ["N", 0.6667, 0.3333, 0.5141], ["N", 0.8333, 0.6667, 0.5141], ["N", 0.8333, 0.1667, 0.5141], ["Ga", 0.0, 0.5, 0.4735], ["Ga", 0.1667, 0.8333, 0.4735], ["Ga", 0.0, 0.0, 0.4735], ["Ga", 0.1667, 0.3333, 0.4735], ["Ga", 0.3333, 0.6667, 0.4735], ["Ga", 0.3333, 0.1667, 0.4735], ["Ga", 0.5, 0.5, 0.4735], ["Ga", 0.6667, 0.8333, 0.4735], ["Ga", 0.5, 0.0, 0.4735], ["Ga", 0.6667, 0.3333, 0.4735], ["Ga", 0.8333, 0.6667, 0.4735], ["Ga", 0.8333, 0.1667, 0.4735], ["N", 0.1667, 0.6667, 0.4603], ["N", 0.3333, 1.0, 0.4603], ["N", 0.1667, 0.1667, 0.4603], ["N", 0.3333, 0.5, 0.4603], ["N", 0.5, 0.8333, 0.4603], ["N", 0.5, 0.3333, 0.4603], ["N", 0.6667, 0.6667, 0.4603], ["N", 0.8333, 1.0, 0.4603], ["N", 0.6667, 0.1667, 0.4603], ["N", 0.8333, 0.5, 0.4603], ["N", 0.0, 0.8333, 0.4603], ["N", 1.0, 0.3333, 0.4603], ["Ga", 0.1667, 0.6667, 0.4197], ["Ga", 0.3333, 1.0, 0.4197], ["Ga", 0.1667, 0.1667, 0.4197], ["Ga", 0.3333, 0.5, 0.4197], ["Ga", 0.5, 0.8333, 0.4197], ["Ga", 0.5, 0.3333, 0.4197], ["Ga", 0.6667, 0.6667, 0.4197], ["Ga", 0.8333, 1.0, 0.4197], ["Ga", 0.6667, 0.1667, 0.4197], ["Ga", 0.8333, 0.5, 0.4197], ["Ga", 0.0, 0.8333, 0.4197], ["Ga", 1.0, 0.3333, 0.4197], ["N", 0.0, 0.5, 0.4065], ["N", 0.1667, 0.8333, 0.4065], ["N", 0.0, 0.0, 0.4065], ["N", 0.1667, 0.3333, 0.4065], ["N", 0.3333, 0.6667, 0.4065], ["N", 0.3333, 0.1667, 0.4065], ["N", 0.5, 0.5, 0.4065], ["N", 0.6667, 0.8333, 0.4065], ["N", 0.5, 0.0, 0.4065], ["N", 0.6667, 0.3333, 0.4065], ["N", 0.8333, 0.6667, 0.4065], ["N", 0.8333, 0.1667, 0.4065], ["Ga", 0.0, 0.5, 0.3659], ["Ga", 0.1667, 0.8333, 0.3659], ["Ga", 0.0, 0.0, 0.3659], ["Ga", 0.1667, 0.3333, 0.3659], ["Ga", 0.3333, 0.6667, 0.3659], ["Ga", 0.3333, 0.1667, 0.3659], ["Ga", 0.5, 0.5, 0.3659], ["Ga", 0.6667, 0.8333, 0.3659], ["Ga", 0.5, 0.0, 0.3659], ["Ga", 0.6667, 0.3333, 0.3659], ["Ga", 0.8333, 0.6667, 0.3659], ["Ga", 0.8333, 0.1667, 0.3659], ["N", 0.1667, 0.6667, 0.3527], ["N", 0.3333, 1.0, 0.3527], ["N", 0.1667, 0.1667, 0.3527], ["N", 0.3333, 0.5, 0.3527], ["N", 0.5, 0.8333, 0.3527], ["N", 0.5, 0.3333, 0.3527], ["N", 0.6667, 0.6667, 0.3527], ["N", 0.8333, 1.0, 0.3527], ["N", 0.6667, 0.1667, 0.3527], ["N", 0.8333, 0.5, 0.3527], ["N", 0.0, 0.8333, 0.3527], ["N", 1.0, 0.3333, 0.3527], ["H", 0.3333, 1.0, 0.3316], ["H", 0.1667, 0.1667, 0.3316], ["H", 0.3333, 0.5, 0.3316], ["H", 0.5, 0.8333, 0.3316], ["H", 0.6667, 0.6667, 0.3316], ["H", 0.6667, 0.1667, 0.3316], ["H", 0.8333, 0.5, 0.3316], ["H", 0.0, 0.8333, 0.3316], ["H", 1.0, 0.3333, 0.3316], ["Ga", 0.9987, 0.4974, 0.9977], ["Ga", 0.1659, 0.8323, 0.9989], ["Ga", 0.994, 0.9935, 0.9985], ["Ga", 0.1709, 0.3318, 0.9965], ["Ga", 0.3351, 0.6668, 0.0079], ["Ga", 0.3389, 0.167, 0.9985], ["Ga", 0.5222, 0.5004, 0.0044], ["Ga", 0.6608, 0.8297, 0.999], ["Ga", 0.4997, 0.0024, 0.9995], ["Ga", 0.6679, 0.3513, 0.0035], ["Ga", 0.8196, 0.6521, 0.0026], ["Ga", 0.835, 0.1703, 0.9972], ["N", 0.1656, 0.6636, 0.0127], ["N", 0.3317, 0.9981, 0.0129], ["N", 0.1663, 0.1632, 0.011], ["N", 0.3443, 0.5006, 0.0114], ["N", 0.5002, 0.8369, 0.0139], ["N", 0.4941, 0.3266, 0.0166], ["N", 0.6699, 0.6753, 0.0162], ["N", 0.8285, 0.9999, 0.0117], ["N", 0.6679, 0.1759, 0.0113], ["N", 0.842, 0.5011, 0.0157], ["N", 0.9935, 0.8247, 0.0119], ["N", 0.0056, 0.334, 0.0114], ["Ga", 0.1637, 0.6663, 0.0542], ["Ga", 0.3333, 0.0002, 0.0533], ["Ga", 0.1668, 0.1661, 0.0525], ["Ga", 0.3335, 0.4973, 0.0543], ["Ga", 0.5025, 0.836, 0.0548], ["Ga", 0.4985, 0.3309, 0.0559], ["Ga", 0.6678, 0.669, 0.0557], ["Ga", 0.8332, 0.0005, 0.0528], ["Ga", 0.6676, 0.1678, 0.0531], ["Ga", 0.8352, 0.5003, 0.0553], ["Ga", 0.9994, 0.8329, 0.0533], ["Ga", 0.0006, 0.3332, 0.0525], ["N", 0.0, 0.5, 0.067], ["N", 0.1667, 0.8333, 0.067], ["N", 0.0, 0.0, 0.067], ["N", 0.1667, 0.3333, 0.067], ["N", 0.3333, 0.6667, 0.067], ["N", 0.3333, 0.1667, 0.067], ["N", 0.5, 0.5, 0.067], ["N", 0.6667, 0.8333, 0.067], ["N", 0.5, 0.0, 0.067], ["N", 0.6667, 0.3333, 0.067], ["N", 0.8333, 0.6667, 0.067], ["N", 0.8333, 0.1667, 0.067], ["Ga", 0.0, 0.5, 0.1076], ["Ga", 0.1667, 0.8333, 0.1076], ["Ga", 0.0, 0.0, 0.1076], ["Ga", 0.1667, 0.3333, 0.1076], ["Ga", 0.3333, 0.6667, 0.1076], ["Ga", 0.3333, 0.1667, 0.1076], ["Ga", 0.5, 0.5, 0.1076], ["Ga", 0.6667, 0.8333, 0.1076], ["Ga", 0.5, 0.0, 0.1076], ["Ga", 0.6667, 0.3333, 0.1076], ["Ga", 0.8333, 0.6667, 0.1076], ["Ga", 0.8333, 0.1667, 0.1076], ["N", 0.1667, 0.6667, 0.1208], ["N", 0.3333, 1.0, 0.1208], ["N", 0.1667, 0.1667, 0.1208], ["N", 0.3333, 0.5, 0.1208], ["N", 0.5, 0.8333, 0.1208], ["N", 0.5, 0.3333, 0.1208], ["N", 0.6667, 0.6667, 0.1208], ["N", 0.8333, 1.0, 0.1208], ["N", 0.6667, 0.1667, 0.1208], ["N", 0.8333, 0.5, 0.1208], ["N", 0.0, 0.8333, 0.1208], ["N", 1.0, 0.3333, 0.1208], ["Ga", 0.1667, 0.6667, 0.1614], ["Ga", 0.3333, 1.0, 0.1614], ["Ga", 0.1667, 0.1667, 0.1614], ["Ga", 0.3333, 0.5, 0.1614], ["Ga", 0.5, 0.8333, 0.1614], ["Ga", 0.5, 0.3333, 0.1614], ["Ga", 0.6667, 0.6667, 0.1614], ["Ga", 0.8333, 1.0, 0.1614], ["Ga", 0.6667, 0.1667, 0.1614], ["Ga", 0.8333, 0.5, 0.1614], ["Ga", 0.0, 0.8333, 0.1614], ["Ga", 1.0, 0.3333, 0.1614], ["N", 0.0, 0.5, 0.1746], ["N", 0.1667, 0.8333, 0.1746], ["N", 0.0, 0.0, 0.1746], ["N", 0.1667, 0.3333, 0.1746], ["N", 0.3333, 0.6667, 0.1746], ["N", 0.3333, 0.1667, 0.1746], ["N", 0.5, 0.5, 0.1746], ["N", 0.6667, 0.8333, 0.1746], ["N", 0.5, 0.0, 0.1746], ["N", 0.6667, 0.3333, 0.1746], ["N", 0.8333, 0.6667, 0.1746], ["N", 0.8333, 0.1667, 0.1746], ["Ga", 0.0, 0.5, 0.2152], ["Ga", 0.1667, 0.8333, 0.2152], ["Ga", 0.0, 0.0, 0.2152], ["Ga", 0.1667, 0.3333, 0.2152], ["Ga", 0.3333, 0.6667, 0.2152], ["Ga", 0.3333, 0.1667, 0.2152], ["Ga", 0.5, 0.5, 0.2152], ["Ga", 0.6667, 0.8333, 0.2152], ["Ga", 0.5, 0.0, 0.2152], ["Ga", 0.6667, 0.3333, 0.2152], ["Ga", 0.8333, 0.6667, 0.2152], ["Ga", 0.8333, 0.1667, 0.2152], ["N", 0.1667, 0.6667, 0.2284], ["N", 0.3333, 1.0, 0.2284], ["N", 0.1667, 0.1667, 0.2284], ["N", 0.3333, 0.5, 0.2284], ["N", 0.5, 0.8333, 0.2284], ["N", 0.5, 0.3333, 0.2284], ["N", 0.6667, 0.6667, 0.2284], ["N", 0.8333, 1.0, 0.2284], ["N", 0.6667, 0.1667, 0.2284], ["N", 0.8333, 0.5, 0.2284], ["N", 0.0, 0.8333, 0.2284], ["N", 1.0, 0.3333, 0.2284], ["H", 0.3333, 1.0, 0.2495], ["H", 0.1667, 0.1667, 0.2495], ["H", 0.3333, 0.5, 0.2495], ["H", 0.5, 0.8333, 0.2495], ["H", 0.6667, 0.6667, 0.2495], ["H", 0.6667, 0.1667, 0.2495], ["H", 0.8333, 0.5, 0.2495], ["H", 0.0, 0.8333, 0.2495], ["H", 1.0, 0.3333, 0.2495], ["O", 0.4425, 0.6774, 0.6709], ["La", 0.9167, 0.6228, 0.644], ["O", 0.1641, 0.5808, 0.7835], ["La", 0.9724, 0.6961, 0.9307], ["O", 0.3482, 0.1517, 0.6198], ["O", 0.389, 0.196, 0.9615], ["O", 0.0539, 0.3379, 0.8731], ["La", 0.3378, 0.1758, 0.7068], ["O", 0.0147, 0.788, 0.6785], ["Nb", 0.0547, 0.1687, 0.8728], ["O", 0.9719, 0.9721, 0.6211], ["O", 0.9945, 0.6603, 0.8202], ["O", 0.7972, 0.4052, 0.6623], ["O", 0.6521, 0.7824, 0.6211], ["La", 0.1571, 0.0096, 0.6481], ["O", 0.6189, 0.7768, 0.9625], ["O", 0.8742, 0.3487, 0.8139], ["O", 0.7445, 0.5217, 0.87], ["La", 0.258, 0.9853, 0.8633], ["Nb", 0.9654, 0.1444, 0.7133], ["O", 0.4845, 0.0735, 0.9059], ["O", 0.7749, 0.2237, 0.9049], ["O", 0.8263, 0.1743, 0.9591], ["La", 0.8927, 0.8052, 0.7194], ["O", 0.3049, 0.4252, 0.7851], ["O", 0.6053, 0.8421, 0.891], ["La", 0.3453, 0.8556, 0.9295], ["O", 0.8568, 0.1722, 0.6215], ["O", 0.1529, 0.2126, 0.8388], ["La", 0.6352, 0.2124, 0.9404], ["O", 0.9804, 0.9718, 0.9608], ["O", 0.9938, 0.7906, 0.7726], ["O", 0.6707, 0.444, 0.7828], ["O", 0.2173, 0.5796, 0.8401], ["O", 0.7813, 0.7503, 0.8166], ["O", 0.1739, 0.9571, 0.7275], ["Nb", 0.5445, 0.7191, 0.7041], ["La", 0.1722, 0.0584, 0.7701], ["La", 0.1823, 0.7645, 0.7058], ["O", 0.1203, 0.6101, 0.6671], ["O", 0.2179, 0.3465, 0.6209], ["La", 0.8563, 0.3871, 0.7057], ["O", 0.9812, 0.5008, 0.6153], ["La", 0.5819, 0.0367, 0.7289], ["O", 0.8373, 0.1919, 0.7322], ["O", 0.535, 0.1869, 0.8444], ["O", 0.0079, 0.8688, 0.8541], ["O", 0.6759, 0.7283, 0.7501], ["La", 0.0196, 0.3684, 0.9272], ["La", 0.3856, 0.643, 0.8755], ["O", 0.969, 0.5013, 0.9605], ["La", 0.9439, 0.5632, 0.7745], ["La", 0.345, 0.8038, 0.6441], ["O", 0.1549, 0.8255, 0.6208], ["La", 0.7595, 0.7563, 0.8693], ["O", 0.3415, 0.9916, 0.6763], ["O", 0.5031, 0.5449, 0.8477], ["O", 0.3154, 0.6284, 0.9224], ["O", 0.1503, 0.2687, 0.7217], ["La", 0.631, 0.0528, 0.8724], ["O", 0.8407, 0.7905, 0.9129], ["O", 0.6653, 0.5001, 0.9768], ["La", 0.6409, 0.2366, 0.8015], ["O", 0.2381, 0.1659, 0.8864], ["La", 0.4575, 0.5162, 0.6401], ["O", 0.5139, 0.9984, 0.9616], ["Nb", 0.9846, 0.8326, 0.8151], ["O", 0.9339, 0.0108, 0.7431], ["O", 0.387, 0.8621, 0.858], ["O", 0.9288, 0.2314, 0.6809], ["O", 0.1738, 0.8896, 0.9077], ["O", 0.5963, 0.2435, 0.7104], ["La", 0.3128, 0.7715, 0.8108], ["O", 0.2044, 0.9444, 0.8114], ["O", 0.8699, 0.0325, 0.865], ["O", 0.519, 0.7636, 0.8032], ["O", 0.3309, 0.6306, 0.6176], ["O", 0.407, 0.7725, 0.7243], ["La", 0.1871, 0.0929, 0.9338], ["O", 0.4777, 0.5024, 0.9034], ["La", 0.937, 0.5007, 0.8582], ["La", 0.5099, 0.3683, 0.8717], ["O", 0.0221, 0.1494, 0.9142], ["O", 0.0138, 0.5591, 0.9023], ["O", 0.5192, 0.0061, 0.6221], ["O", 0.6828, 0.6831, 0.6895], ["O", 0.4337, 0.3331, 0.6678], ["La", 0.1189, 0.3771, 0.8157], ["O", 0.8261, 0.5623, 0.7293], ["O", 0.6743, 0.9242, 0.7014], ["O", 0.203, 0.3597, 0.9589], ["O", 0.1723, 0.833, 0.9612], ["O", 0.6437, 0.426, 0.6155], ["La", 0.7508, 0.913, 0.7813], ["O", 0.3971, 0.2249, 0.7512], ["O", 0.6143, 0.0456, 0.7754], ["O", 0.0688, 0.5482, 0.7296], ["La", 0.7927, 0.9791, 0.6492], ["La", 0.7941, 0.9554, 0.9325], ["La", 0.5611, 0.2328, 0.6475], ["O", 0.9732, 0.0182, 0.6859], ["La", 0.4394, 0.5448, 0.9447], ["O", 0.4426, 0.5357, 0.7212], ["La", 0.2478, 0.5107, 0.745], ["La", 0.596, 0.4601, 0.7383], ["O", 0.9829, 0.9978, 0.7998], ["La", 0.535, 0.5675, 0.8016], ["La", 0.0512, 0.3859, 0.6437]]}, "structure_after_r2scan": {"lattice_angstrom": [[9.567, 5.524, 0.0], [-9.567, 5.524, 0.0], [0.0, 0.0, 48.283]], "sites_fractional": [["Ga", 0.0002, 0.5014, 0.5785], ["Ga", 0.1695, 0.8327, 0.5821], ["Ga", 0.9904, 0.9947, 0.5828], ["Ga", 0.177, 0.3293, 0.5837], ["Ga", 0.3332, 0.6595, 0.582], ["Ga", 0.3332, 0.1597, 0.5814], ["Ga", 0.513, 0.4899, 0.58], ["Ga", 0.6601, 0.8264, 0.5832], ["Ga", 0.5071, 0.0045, 0.5839], ["Ga", 0.6611, 0.347, 0.58], ["Ga", 0.8312, 0.666, 0.5728], ["Ga", 0.8381, 0.1724, 0.5844], ["N", 0.1701, 0.6674, 0.5675], ["N", 0.3369, 0.9955, 0.5682], ["N", 0.1625, 0.1574, 0.569], ["N", 0.3435, 0.4968, 0.569], ["N", 0.4986, 0.8325, 0.569], ["N", 0.491, 0.3211, 0.5646], ["N", 0.6654, 0.6667, 0.5664], ["N", 0.8261, 0.9981, 0.5693], ["N", 0.6716, 0.1777, 0.5705], ["N", 0.8311, 0.4995, 0.5655], ["N", 0.0011, 0.833, 0.568], ["N", 0.008, 0.3343, 0.5689], ["Ga", 0.1683, 0.6679, 0.5275], ["Ga", 0.3348, 0.9998, 0.5281], ["Ga", 0.1665, 0.166, 0.5284], ["Ga", 0.3342, 0.4993, 0.5282], ["Ga", 0.4995, 0.8337, 0.5285], ["Ga", 0.4983, 0.3313, 0.5258], ["Ga", 0.6642, 0.6673, 0.5262], ["Ga", 0.8319, 0.9998, 0.5286], ["Ga", 0.6673, 0.1678, 0.5288], ["Ga", 0.8329, 0.4981, 0.5255], ["Ga", 0.0029, 0.836, 0.5269], ["Ga", 0.0014, 0.332, 0.5283], ["N", 0.0, 0.5, 0.5141], ["N", 0.1667, 0.8333, 0.5141], ["N", 0.0, 0.0, 0.5141], ["N", 0.1667, 0.3333, 0.5141], ["N", 0.3333, 0.6667, 0.5141], ["N", 0.3333, 0.1667, 0.5141], ["N", 0.5, 0.5, 0.5141], ["N", 0.6667, 0.8333, 0.5141], ["N", 0.5, 0.0, 0.5141], ["N", 0.6667, 0.3333, 0.5141], ["N", 0.8333, 0.6667, 0.5141], ["N", 0.8333, 0.1667, 0.5141], ["Ga", 0.0, 0.5, 0.4735], ["Ga", 0.1667, 0.8333, 0.4735], ["Ga", 0.0, 0.0, 0.4735], ["Ga", 0.1667, 0.3333, 0.4735], ["Ga", 0.3333, 0.6667, 0.4735], ["Ga", 0.3333, 0.1667, 0.4735], ["Ga", 0.5, 0.5, 0.4735], ["Ga", 0.6667, 0.8333, 0.4735], ["Ga", 0.5, 0.0, 0.4735], ["Ga", 0.6667, 0.3333, 0.4735], ["Ga", 0.8333, 0.6667, 0.4735], ["Ga", 0.8333, 0.1667, 0.4735], ["N", 0.1667, 0.6667, 0.4603], ["N", 0.3333, 1.0, 0.4603], ["N", 0.1667, 0.1667, 0.4603], ["N", 0.3333, 0.5, 0.4603], ["N", 0.5, 0.8333, 0.4603], ["N", 0.5, 0.3333, 0.4603], ["N", 0.6667, 0.6667, 0.4603], ["N", 0.8333, 1.0, 0.4603], ["N", 0.6667, 0.1667, 0.4603], ["N", 0.8333, 0.5, 0.4603], ["N", 0.0, 0.8333, 0.4603], ["N", 1.0, 0.3333, 0.4603], ["Ga", 0.1667, 0.6667, 0.4197], ["Ga", 0.3333, 1.0, 0.4197], ["Ga", 0.1667, 0.1667, 0.4197], ["Ga", 0.3333, 0.5, 0.4197], ["Ga", 0.5, 0.8333, 0.4197], ["Ga", 0.5, 0.3333, 0.4197], ["Ga", 0.6667, 0.6667, 0.4197], ["Ga", 0.8333, 1.0, 0.4197], ["Ga", 0.6667, 0.1667, 0.4197], ["Ga", 0.8333, 0.5, 0.4197], ["Ga", 0.0, 0.8333, 0.4197], ["Ga", 1.0, 0.3333, 0.4197], ["N", 0.0, 0.5, 0.4065], ["N", 0.1667, 0.8333, 0.4065], ["N", 0.0, 0.0, 0.4065], ["N", 0.1667, 0.3333, 0.4065], ["N", 0.3333, 0.6667, 0.4065], ["N", 0.3333, 0.1667, 0.4065], ["N", 0.5, 0.5, 0.4065], ["N", 0.6667, 0.8333, 0.4065], ["N", 0.5, 0.0, 0.4065], ["N", 0.6667, 0.3333, 0.4065], ["N", 0.8333, 0.6667, 0.4065], ["N", 0.8333, 0.1667, 0.4065], ["Ga", 0.0, 0.5, 0.3659], ["Ga", 0.1667, 0.8333, 0.3659], ["Ga", 0.0, 0.0, 0.3659], ["Ga", 0.1667, 0.3333, 0.3659], ["Ga", 0.3333, 0.6667, 0.3659], ["Ga", 0.3333, 0.1667, 0.3659], ["Ga", 0.5, 0.5, 0.3659], ["Ga", 0.6667, 0.8333, 0.3659], ["Ga", 0.5, 0.0, 0.3659], ["Ga", 0.6667, 0.3333, 0.3659], ["Ga", 0.8333, 0.6667, 0.3659], ["Ga", 0.8333, 0.1667, 0.3659], ["N", 0.1667, 0.6667, 0.3527], ["N", 0.3333, 1.0, 0.3527], ["N", 0.1667, 0.1667, 0.3527], ["N", 0.3333, 0.5, 0.3527], ["N", 0.5, 0.8333, 0.3527], ["N", 0.5, 0.3333, 0.3527], ["N", 0.6667, 0.6667, 0.3527], ["N", 0.8333, 1.0, 0.3527], ["N", 0.6667, 0.1667, 0.3527], ["N", 0.8333, 0.5, 0.3527], ["N", 0.0, 0.8333, 0.3527], ["N", 1.0, 0.3333, 0.3527], ["H", 0.3333, 1.0, 0.3316], ["H", 0.1667, 0.1667, 0.3316], ["H", 0.3333, 0.5, 0.3316], ["H", 0.5, 0.8333, 0.3316], ["H", 0.6667, 0.6667, 0.3316], ["H", 0.6667, 0.1667, 0.3316], ["H", 0.8333, 0.5, 0.3316], ["H", 0.0, 0.8333, 0.3316], ["H", 1.0, 0.3333, 0.3316], ["Ga", 0.9952, 0.4997, 0.9974], ["Ga", 0.164, 0.8333, 0.9985], ["Ga", 0.992, 0.9948, 0.9974], ["Ga", 0.1677, 0.3333, 0.9961], ["Ga", 0.3344, 0.669, 0.0076], ["Ga", 0.336, 0.1682, 0.9984], ["Ga", 0.5209, 0.5003, 0.003], ["Ga", 0.6607, 0.8313, 0.9991], ["Ga", 0.4974, 0.0033, 0.9986], ["Ga", 0.6672, 0.352, 0.0039], ["Ga", 0.8179, 0.6515, 0.0021], ["Ga", 0.8326, 0.1728, 0.9969], ["N", 0.1644, 0.6647, 0.0127], ["N", 0.33, 0.9992, 0.0128], ["N", 0.1638, 0.1646, 0.011], ["N", 0.3429, 0.5019, 0.0111], ["N", 0.4993, 0.8391, 0.0139], ["N", 0.4928, 0.3277, 0.0165], ["N", 0.6681, 0.6748, 0.0158], ["N", 0.828, 0.0021, 0.0116], ["N", 0.6651, 0.1757, 0.0116], ["N", 0.8398, 0.5022, 0.0162], ["N", 0.9916, 0.8261, 0.0116], ["N", 0.0037, 0.3365, 0.0114], ["Ga", 0.1633, 0.6663, 0.0538], ["Ga", 0.3331, 0.0004, 0.053], ["Ga", 0.1662, 0.1661, 0.0521], ["Ga", 0.3337, 0.4973, 0.0537], ["Ga", 0.5024, 0.8365, 0.0544], ["Ga", 0.4982, 0.3312, 0.0556], ["Ga", 0.6676, 0.6687, 0.0552], ["Ga", 0.8333, 0.0009, 0.0524], ["Ga", 0.667, 0.1677, 0.0528], ["Ga", 0.835, 0.5006, 0.0553], ["Ga", 0.9987, 0.8329, 0.0527], ["Ga", 0.0003, 0.3336, 0.0522], ["N", 0.0, 0.5, 0.067], ["N", 0.1667, 0.8333, 0.067], ["N", 0.0, 0.0, 0.067], ["N", 0.1667, 0.3333, 0.067], ["N", 0.3333, 0.6667, 0.067], ["N", 0.3333, 0.1667, 0.067], ["N", 0.5, 0.5, 0.067], ["N", 0.6667, 0.8333, 0.067], ["N", 0.5, 0.0, 0.067], ["N", 0.6667, 0.3333, 0.067], ["N", 0.8333, 0.6667, 0.067], ["N", 0.8333, 0.1667, 0.067], ["Ga", 0.0, 0.5, 0.1076], ["Ga", 0.1667, 0.8333, 0.1076], ["Ga", 0.0, 0.0, 0.1076], ["Ga", 0.1667, 0.3333, 0.1076], ["Ga", 0.3333, 0.6667, 0.1076], ["Ga", 0.3333, 0.1667, 0.1076], ["Ga", 0.5, 0.5, 0.1076], ["Ga", 0.6667, 0.8333, 0.1076], ["Ga", 0.5, 0.0, 0.1076], ["Ga", 0.6667, 0.3333, 0.1076], ["Ga", 0.8333, 0.6667, 0.1076], ["Ga", 0.8333, 0.1667, 0.1076], ["N", 0.1667, 0.6667, 0.1208], ["N", 0.3333, 1.0, 0.1208], ["N", 0.1667, 0.1667, 0.1208], ["N", 0.3333, 0.5, 0.1208], ["N", 0.5, 0.8333, 0.1208], ["N", 0.5, 0.3333, 0.1208], ["N", 0.6667, 0.6667, 0.1208], ["N", 0.8333, 1.0, 0.1208], ["N", 0.6667, 0.1667, 0.1208], ["N", 0.8333, 0.5, 0.1208], ["N", 0.0, 0.8333, 0.1208], ["N", 1.0, 0.3333, 0.1208], ["Ga", 0.1667, 0.6667, 0.1614], ["Ga", 0.3333, 1.0, 0.1614], ["Ga", 0.1667, 0.1667, 0.1614], ["Ga", 0.3333, 0.5, 0.1614], ["Ga", 0.5, 0.8333, 0.1614], ["Ga", 0.5, 0.3333, 0.1614], ["Ga", 0.6667, 0.6667, 0.1614], ["Ga", 0.8333, 1.0, 0.1614], ["Ga", 0.6667, 0.1667, 0.1614], ["Ga", 0.8333, 0.5, 0.1614], ["Ga", 0.0, 0.8333, 0.1614], ["Ga", 1.0, 0.3333, 0.1614], ["N", 0.0, 0.5, 0.1746], ["N", 0.1667, 0.8333, 0.1746], ["N", 0.0, 0.0, 0.1746], ["N", 0.1667, 0.3333, 0.1746], ["N", 0.3333, 0.6667, 0.1746], ["N", 0.3333, 0.1667, 0.1746], ["N", 0.5, 0.5, 0.1746], ["N", 0.6667, 0.8333, 0.1746], ["N", 0.5, 0.0, 0.1746], ["N", 0.6667, 0.3333, 0.1746], ["N", 0.8333, 0.6667, 0.1746], ["N", 0.8333, 0.1667, 0.1746], ["Ga", 0.0, 0.5, 0.2152], ["Ga", 0.1667, 0.8333, 0.2152], ["Ga", 0.0, 0.0, 0.2152], ["Ga", 0.1667, 0.3333, 0.2152], ["Ga", 0.3333, 0.6667, 0.2152], ["Ga", 0.3333, 0.1667, 0.2152], ["Ga", 0.5, 0.5, 0.2152], ["Ga", 0.6667, 0.8333, 0.2152], ["Ga", 0.5, 0.0, 0.2152], ["Ga", 0.6667, 0.3333, 0.2152], ["Ga", 0.8333, 0.6667, 0.2152], ["Ga", 0.8333, 0.1667, 0.2152], ["N", 0.1667, 0.6667, 0.2284], ["N", 0.3333, 1.0, 0.2284], ["N", 0.1667, 0.1667, 0.2284], ["N", 0.3333, 0.5, 0.2284], ["N", 0.5, 0.8333, 0.2284], ["N", 0.5, 0.3333, 0.2284], ["N", 0.6667, 0.6667, 0.2284], ["N", 0.8333, 1.0, 0.2284], ["N", 0.6667, 0.1667, 0.2284], ["N", 0.8333, 0.5, 0.2284], ["N", 0.0, 0.8333, 0.2284], ["N", 1.0, 0.3333, 0.2284], ["H", 0.3333, 1.0, 0.2495], ["H", 0.1667, 0.1667, 0.2495], ["H", 0.3333, 0.5, 0.2495], ["H", 0.5, 0.8333, 0.2495], ["H", 0.6667, 0.6667, 0.2495], ["H", 0.6667, 0.1667, 0.2495], ["H", 0.8333, 0.5, 0.2495], ["H", 0.0, 0.8333, 0.2495], ["H", 1.0, 0.3333, 0.2495], ["O", 0.4112, 0.6942, 0.6745], ["La", 0.9293, 0.6615, 0.6428], ["O", 0.1482, 0.5938, 0.7839], ["La", 0.9608, 0.722, 0.9301], ["O", 0.3563, 0.1591, 0.6187], ["O", 0.3812, 0.2027, 0.9617], ["O", 0.0326, 0.3545, 0.8724], ["La", 0.3177, 0.1872, 0.7072], ["O", 0.0242, 0.8335, 0.6764], ["Nb", 0.0317, 0.1852, 0.8718], ["O", 0.9616, 0.9606, 0.6205], ["O", 0.9912, 0.6929, 0.8187], ["O", 0.7716, 0.4451, 0.6606], ["O", 0.6407, 0.7839, 0.6206], ["La", 0.1591, 0.0464, 0.646], ["O", 0.6176, 0.7832, 0.9628], ["O", 0.856, 0.3773, 0.8132], ["O", 0.7285, 0.5458, 0.8677], ["La", 0.2358, 0.0072, 0.8615], ["Nb", 0.9665, 0.1797, 0.7134], ["O", 0.4687, 0.1031, 0.9061], ["O", 0.7592, 0.2412, 0.9061], ["O", 0.8193, 0.182, 0.9595], ["La", 0.8926, 0.838, 0.7173], ["O", 0.2832, 0.4278, 0.7847], ["O", 0.5795, 0.8642, 0.8935], ["La", 0.3313, 0.8754, 0.9272], ["O", 0.8605, 0.1811, 0.6222], ["O", 0.1286, 0.2268, 0.8381], ["La", 0.6198, 0.2267, 0.9412], ["O", 0.9771, 0.9781, 0.9598], ["O", 0.9672, 0.8145, 0.7719], ["O", 0.6591, 0.4694, 0.7797], ["O", 0.1968, 0.5984, 0.8404], ["O", 0.7612, 0.7733, 0.8146], ["O", 0.1558, 0.9731, 0.728], ["Nb", 0.5436, 0.7584, 0.707], ["La", 0.1593, 0.0971, 0.7697], ["La", 0.1829, 0.793, 0.705], ["O", 0.0849, 0.6189, 0.669], ["O", 0.201, 0.3297, 0.6213], ["La", 0.871, 0.4318, 0.7015], ["O", 0.9713, 0.5137, 0.6147], ["La", 0.5781, 0.0765, 0.7268], ["O", 0.8331, 0.2262, 0.7292], ["O", 0.5172, 0.2096, 0.844], ["O", 0.9866, 0.8903, 0.8525], ["O", 0.6645, 0.7826, 0.7403], ["La", 0.0027, 0.3864, 0.9257], ["La", 0.3656, 0.6605, 0.875], ["O", 0.9547, 0.5072, 0.9612], ["La", 0.9304, 0.5879, 0.7732], ["La", 0.3491, 0.8303, 0.6446], ["O", 0.162, 0.8426, 0.6204], ["La", 0.7432, 0.7765, 0.8675], ["O", 0.3463, 0.0225, 0.6773], ["O", 0.4876, 0.5718, 0.8474], ["O", 0.2912, 0.639, 0.9224], ["O", 0.1509, 0.2839, 0.7262], ["La", 0.6114, 0.0751, 0.8726], ["O", 0.8219, 0.8055, 0.9116], ["O", 0.6642, 0.4983, 0.9765], ["La", 0.6218, 0.2597, 0.7998], ["O", 0.2209, 0.188, 0.885], ["La", 0.4773, 0.5665, 0.6472], ["O", 0.5048, 0.0022, 0.9608], ["Nb", 0.9663, 0.8592, 0.8125], ["O", 0.9221, 0.039, 0.7426], ["O", 0.3681, 0.883, 0.858], ["O", 0.972, 0.2983, 0.6826], ["O", 0.1571, 0.914, 0.9079], ["O", 0.5973, 0.278, 0.7072], ["La", 0.2881, 0.7874, 0.8103], ["O", 0.1872, 0.9752, 0.8098], ["O", 0.8429, 0.0508, 0.8651], ["O", 0.4912, 0.7723, 0.7976], ["O", 0.3165, 0.6359, 0.6198], ["O", 0.4072, 0.8062, 0.7255], ["La", 0.1808, 0.1265, 0.9325], ["O", 0.4531, 0.5093, 0.9036], ["La", 0.9237, 0.5291, 0.8563], ["La", 0.4945, 0.3872, 0.8705], ["O", 0.0042, 0.1664, 0.9135], ["O", 0.9943, 0.5788, 0.9017], ["O", 0.53, 0.0088, 0.622], ["O", 0.6672, 0.7271, 0.6822], ["O", 0.4196, 0.3462, 0.6691], ["La", 0.0987, 0.3955, 0.8148], ["O", 0.82, 0.5935, 0.727], ["O", 0.6505, 0.962, 0.6949], ["O", 0.1957, 0.3621, 0.9587], ["O", 0.1651, 0.8302, 0.9612], ["O", 0.6139, 0.4595, 0.61], ["La", 0.7355, 0.9414, 0.7791], ["O", 0.3998, 0.2276, 0.7511], ["O", 0.6217, 0.0799, 0.7748], ["O", 0.0697, 0.5841, 0.7303], ["La", 0.7748, 0.9799, 0.6489], ["La", 0.7788, 0.9708, 0.9315], ["La", 0.5533, 0.2605, 0.6505], ["O", 0.9632, 0.0504, 0.6858], ["La", 0.4223, 0.5653, 0.9438], ["O", 0.4411, 0.5611, 0.7209], ["La", 0.2443, 0.535, 0.745], ["La", 0.5863, 0.4664, 0.7338], ["O", 0.9637, 0.0268, 0.7992], ["La", 0.5162, 0.5833, 0.8009], ["La", 0.0644, 0.4108, 0.6411]]}, "definitions": "The barrier for holes is the channel's valence edge less the insulator's, and that for electrons is the insulator's conduction edge less the channel's. By our own rule, the glass's valence edge passes over one filled level for every 20 anions, which in oxides usually puts it 0.2 to 0.7 eV under the highest, and with nitrogen can put it further. Its conduction edge passes over up to as many empty levels that are spread over fewer than ten atoms.", "run_times": ["r²SCAN and HSE06 on the channel's crystal (4 atoms): 11 s on 16 vCPUs (Intel Xeon).", "melt, quench and vibrations of the glass with PET-MAD, 6 runs (94 atoms): 1,575 to 2,378 s each on 4 vCPUs (AMD EPYC).", "r²SCAN relaxation of the glass in the DFT code, 6 runs (94 atoms): 323 to 930 s each on 16 vCPUs (Intel Xeon).", "levels of the glass in the DFT code, once with HSE06 and twice with dielectric-dependent PBE0, 6 runs (94 atoms): 277 to 584 s each on 16 vCPUs (AMD EPYC, Intel Xeon).", "melt and quench of the insulator on the channel with PET-MAD, 10 runs (276 atoms): 1,076 to 1,831 s each on 16 vCPUs (AMD EPYC).", "r²SCAN relaxation of the stack in the DFT code, 10 runs (366 atoms): 473 to 1,380 s each on 16 vCPUs (AMD EPYC, Intel Xeon)."]}